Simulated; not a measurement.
{"formula": "Cs2CuF4", "space_group": "I4/mmm", "property": "magnetic ground state among collinear orders", "method": {"name": "r²SCAN", "program": "dft", "known_error": "On insulators without a U in our tests, it told rightly whether a magnet has a net moment or is an antiferromagnet in 124 of 135, missed measured ordered moments by 0.4 μB on average, and gave an order to 9 of 22 that really have none. Its competing phases and elements may have used any of our builds. Put on one zero, their energies agreed within 0.13 meV per atom in nine of ten, but about one magnetic run in fifty ended in another state."}, "notes": ["The moments are spins alone, and a site's is that within a sphere whose radius is about 0.4 of its atom's shortest bond."], "caution": "Some of these results are doubtful; see the notes after them.", "values": {"magnetic_order": "ferromagnetic", "kind_of_order_is_decided_in_this_method": false, "net_moment_μB_per_formula_unit": 1.0, "magnetisation_T": 0.068, "site_moments_μB": {"Cu": 0.73, "F": 0.07}, "list_of_orders": [{"order": "spins opposed in half of the Cu–Cu pairs at 6.10 Å and all at 6.60 Å", "energy_meV_per_magnetic_atom": -0.2}, {"order": "spins opposed in half of the Cu–Cu pairs at 6.10 Å and half at 6.60 Å", "energy_meV_per_magnetic_atom": -0.1}, {"order": "spins opposed in all of the Cu–Cu pairs at 6.10 Å and none at 6.60 Å", "energy_meV_per_magnetic_atom": 0.0}, {"order": "parallel spins", "energy_meV_per_magnetic_atom": 0}]}, "structure": {"cell": {"a": 6.597, "c": 7.847}, "sites": [["Cs", "4d", 0, 0.5, 0.25], ["Cu", "2a", 0, 0, 0], ["F", "8h", 0.2007, 0.2007, 0]], "relaxed_in": "r²SCAN", "starting_structure": "a calculated one from the Alexandria database"}, "ground_state": {"method": "r²SCAN", "program": "dft", "energy_above_hull_meV_per_atom": 47}, "notes_on_the_results": {"notes": ["By their coarse meshes of k-points, the list's energies can be several meV off.", "The lowest orders that were compared lie within 1 meV per magnetic atom of each other, so in this method the crystal would order only below about 10 K, if at all, unless other pairs of spins couple more strongly.", "The crystal lies 47 meV per atom above another structure of this formula, one built by analogy in space group Cmce.", "The magnetic order is undecided, since the lowest states are too close to rank with confidence. One of them has opposed spins and no net moment, and the values are for another.", "No state is clearly lower than this one, of those found from five collinear starts. The list's distances and energies, per Cu, are from rougher runs with fewer k-points, on the structure relaxed from parallel spins. With the full k-points, and relaxed only where that promised a gain, the best other state lies 0.2 meV per Cu lower. That is so slight that parallel spins are shown by convention. The gap depends on the order: in r²SCAN and on the same k-points, another state, with opposed spins and no net moment, has a gap that is 0.10 eV wider. The list leaves out the state without moments, which lies at +612.", "Without a U, the gap in r²SCAN of a compound with moments on an open d shell can be several times too narrow."]}}